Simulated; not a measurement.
{"formula": "Pb2O3", "space_group": "P2_1/c", "property": "relaxed structure and ground state", "method": {"name": "LAK", "program": "VASP 6.6.1", "in_general": "The crystal is relaxed with density functional theory in VASP, a plane-wave PAW code, using LAK, a meta-GGA functional, with spin. DFT starts from a learned potential's guess (PET-MAD or PET-OMat) where that lies near the starting structure, and from the starting structure too where the guess goes far. A few collinear magnetic orders are tried wherever a moment survives, and the relaxation keeps the starting symmetry unless such an order lowers it. All this is at 0 K, for perfectly ordered crystals, without zero-point energy, spin–orbit coupling, a Hubbard U or long-range dispersion forces. VASP gives the energies, forces and stresses, and our own optimiser moves the atoms and the cell, with the stress corrected for the finite cutoff.", "caveats": ["Spin–orbit coupling, which is left out, may narrow this gap. In our tests on 186 insulators with lead, pooled over methods from PBE and r²SCAN to hybrids and G₀W₀, it took 0.3 eV off the gap in the median, and up to 1.4."]}, "structure": {"cell": {"a": 7.713, "b": 5.771, "c": 7.994, "beta": 112.94}, "sites": [["Pb", "4e", 0.0868, 0.2454, 0.1159], ["Pb", "4e", 0.3857, 0.7458, 0.8477], ["O", "4e", 0.0603, 0.0703, 0.3575], ["O", "4e", 0.1892, 0.5899, 0.5516], ["O", "4e", 0.3665, 0.1298, 0.7598]], "relaxed_in": "LAK", "starting_structure": "a calculated one from the Materials Project", "before_relaxation": {"space_group": "P2_1/c", "cell": {"a": 7.601, "b": 5.681, "c": 7.851, "beta": 112.93}, "sites": [["Pb", "4e", 0.0886, 0.2456, 0.1171], ["Pb", "4e", 0.3877, 0.7417, 0.8539], ["O", "4e", 0.0663, 0.0675, 0.3596], ["O", "4e", 0.1906, 0.5912, 0.5504], ["O", "4e", 0.3687, 0.1269, 0.7651]]}}, "values": {"volume_Å3_per_atom": 16.38, "density_g_per_cm3": 9.37, "formation_energy_eV_per_atom": -1.127, "band_gap_eV": 1.44, "least_direct_gap_eV": 1.55, "magnetic_order": "none"}, "notes_on_the_results": {"notes": ["Relaxed Pb₂O₃: space group P2_1/c, 20 atoms in the primitive cell, 16.38 Å³ per atom, 9.37 g/cm³", "Neighbours: Pb1 has 6 O at 2.14 to 2.26 Å [PbO₆ octahedron, angles 80 to 96°]. Pb2 has 4 O (3 at 2.31 to 2.47 and 1 at 2.79 Å) [PbO₄, with angles of 80 to 165°; 2 more O at 3.06 to 3.13 Å]. O1 has 3 Pb (1 at 2.24 and 2 at 2.26 Å). O2 has 4 Pb (2 at 2.22, 1 at 2.43 and 1 at 2.79 Å). O3 has 3 Pb (1 at 2.14, 1 at 2.31 and 1 at 2.47 Å). The shortest Pb–Pb distance is 3.36 Å.", "Formation energy: −1.127 eV per atom, from fcc Pb (space group Fm-3m) and O₂ molecules.", "Magnetism: no moments survive from a start with parallel spins.", "Band gap (LAK): 1.44 eV, indirect, from a point near k = (0.06, 0.19, −0.06) to the zone-boundary point k = (0.5, 0, 0). The least direct gap is 1.55 eV, at the zone-boundary point k = (0.5, 0, 0). Spin–orbit coupling, which is left out, may narrow this gap. In our tests on 186 insulators with lead, pooled over methods from PBE and r²SCAN to hybrids and G₀W₀, it took 0.3 eV off the gap in the median, and up to 1.4. Here k is in the reciprocal axes of the conventional cell."]}, "run_times": {"this_calculation": ["VASP, LAK single point (20 atoms, 24 k-points, spin-polarised, light settings): 12 min on 4 vCPUs (AMD EPYC).", "VASP, LAK single point (20 atoms, 64 k-points): 8.6 min on 16 vCPUs (Intel Xeon).", "The learned potential PET-OMat, finite-difference Hessian to precondition DFT's relaxation (20 atoms): 15 s on 4 vCPUs (Intel Xeon).", "VASP, LAK relaxation (20 atoms, 24 k-points, 4 steps): 5.5 min on 16 vCPUs (Intel Xeon).", "VASP, LAK single point with band energies (20 atoms, 36 k-points, bands at 126 k-points): 22 min on 16 vCPUs (AMD EPYC).", "Together these used 10 vCPU-hours."]}}